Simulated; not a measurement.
{"film": "amorphous ZnSnO₃", "guest": "Cs", "method": "Plane-wave PAW DFT in our DFT code, at Γ, in fixed periodic cells with one added atom of the guest. Many starts were proposed by a learned potential, and r²SCAN found every structure here, with a cutoff of 330 eV, coarse grids and a held total spin. Energies are single points at those structures, with a free spin and the program's search for lower electronic states, in r²SCAN, r²SCAN+rVV10 and PBEsol at 570 eV, and in HSE06 and DD-PBE0 at 510 eV. (The cutoffs are smooth, and the program's warnings quote their upper ends, 10% higher.) Another method may prefer another site, spin or path than r²SCAN's. DD-PBE0 is PBE0 with 1/ε∞ of exact exchange, here 0.24. A full shell with a wide gap was tested for a magnetic state only in r²SCAN. There is no spin–orbit coupling, and no thermal or zero-point term. A cell's highest filled and lowest empty Kohn–Sham levels are given where they lie at the guest, shifted for its images, which can put them outside the gap.", "cells": "The film is modelled by 6 periodic cells, with no surface, which were chosen from 8 for a low energy and a wide gap. First the learned potential PET-MAD-S 1.6 quenched them from the melt at a median rate of about 60 K/ps, with springs to keep hot anions from pairing. r²SCAN, in an earlier build of our DFT code, then aged each by keeping whichever of over 100 local disturbances lowered it, and r²SCAN+rVV10 relaxed it to zero stress. This record uses 2 of them.", "check_against_measurements": "We found no measured energy of solution or charge level to check these against. Ten ions' bonds in silica, two silicate glasses and As₂Se₃ were a mean of 3.7% from those in X-ray absorption, and mostly too long, which missed our mark of 3%. The measured ions have compensating charges nearby, which these lack, and six are in a glass of another composition.", "known_errors": "Cells scatter by a median 0.14 eV, and in 10 trials another seed's first search moved the stablest energy by a mean of 0.15 eV (each about 6% of a typical one), and at worst by 0.65 eV. In cells four times as large, 9 energies at charge +1 moved by a mean of 0.02 eV (about 1%), 16 at +2 by 0.10 eV (2%), and 10 at higher charges by 0.25 eV (5%), and at worst by 0.53 eV. About a tenth of charged sites have a potential that is centred away from the guest, and can be further off. VASP's r²SCAN, at the same structures, differed from 21 energies of solution by a mean of 0.04 eV (1.5%). A search twice as hard found a site over 0.1 eV lower for 16 of 81 charges, and ended that much higher for 3. Real films have rarer and deeper sites, and other defects, than a few small cells do, and their density may differ.", "film_alone": {"atoms_in_a_cell": {"O": 63, "Sn": 21, "Zn": 21}, "density_g_per_cm3": 6.42, "r²SCAN_permittivity_at_Γ_as_a_median_of_three_cells": {"static": 15.03, "optical": 4.12}, "gap_at_Γ_eV": {"r²SCAN": 1.27, "r²SCAN+rVV10": 1.23, "PBEsol": 0.72, "HSE06": 2.41, "DD-PBE0": 3.04}}, "definitions": "An energy of solution is that of moving one atom from its own crystal (bcc Cs, relaxed in each semilocal method on a dense mesh), or from the vacuum, to the lowest site found in a cell. Any electrons go to or from the middle of that method's gap. A real contact sets another Fermi level, and each eV higher adds the charge × 1 eV, so a negative energy needn't mean that the metal dissolves. A charge is the whole cell's, and needn't be the guest's oxidation state. Its images are corrected by Kumagai and Oba's scheme. Charges from 0 to +1 were tried. A learned potential relaxed over 100 starts in a cell, in its voids and its bonds, and at each charge r²SCAN relaxed the lowest few and some others. The guest replaces no atom, so a slow reaction with the film could end lower. A charge has values only if r²SCAN leaves no loose electron, hole or spin in the film in at least half of the cells, though the film's own bonds may take up or give a pair of electrons. A level under 0 or over the gap lies in a band. Two of the film's atoms count as bonded up to 0.33 Å over their covalent radii's sum, unless both are Si, Ge, B or P and they share two or more N, O or C neighbours. A bond is listed as broken or made only if their distance also changes by over 0.5 Å, and a metal's contacts with metals, Si or Ge aren't listed.", "stablest_charge_at_mid-gap": {"r²SCAN": "+1", "r²SCAN+rVV10": "+1", "PBEsol": "+1", "HSE06": "+1", "DD-PBE0": "+1"}, "its_mean_energy_of_solution_eV": {"from_its_crystal": {"r²SCAN+rVV10": -1.21, "PBEsol": -0.99}, "from_the_free_atom": {"r²SCAN+rVV10": -1.98, "PBEsol": -1.77, "HSE06": -1.14, "DD-PBE0": -1.19}}, "references'_moments_μB": {"the_free_atom": 1.0}, "methods_agree_on": {"the_sign_from_its_crystal": true, "the_sign_from_the_free_atom": true}, "by_charge": {"+1": {"mean_from_its_crystal_eV": {"r²SCAN+rVV10": -1.21, "PBEsol": -0.99}, "mean_from_the_free_atom_eV": {"r²SCAN+rVV10": -1.98, "PBEsol": -1.77, "HSE06": -1.14, "DD-PBE0": -1.19}, "r²SCAN_lowest_sites": {"cell 1": {"charge_correction_in_that_eV": 0.1, "film's_bonds_changed": {"broken": {"Zn–O": 6, "Sn–O": 1}, "made": {"Zn–O": 9, "Sn–O": 1}}, "neighbours_Å": "O 2.80, O 2.91, O 2.93, O 2.95, O 2.99, O 3.03, O 3.04, Sn 3.08, Zn 3.14, O 3.24, O 3.60", "guest's_Bader_charge_e": 0.83, "cell's_moment_μB": 0, "atoms_within_3.6_Å_of_the_guest_xyz": "O -0.23 -1.53 2.33; O 0.10 1.85 2.25; O 0.63 2.61 -1.18; O -2.13 2.04 0.02; O 1.91 -0.36 -2.28; O -0.24 -2.96 -0.62; O -2.56 -1.54 0.54; Sn 1.26 -2.21 -1.75; Zn -0.45 0.21 3.09; Zn 0.87 2.92 0.75; O -1.57 0.99 -2.66; O 2.31 -2.50 -0.05; Sn -1.31 2.75 -1.70; O -2.45 0.67 2.40; Zn 1.77 1.70 -2.54; Zn -1.98 -2.68 -1.22"}, "cell 2": {"from_its_crystal_eV": -1.08, "charge_correction_in_that_eV": 0.2, "film's_bonds_changed": {"broken": {"Zn–O": 1}, "made": {"Zn–O": 2}}, "neighbours_Å": "O 2.69, O 2.71, O 2.87, O 2.92, O 2.94, O 2.95, O 3.02, Zn 3.07, Zn 3.11, O 3.12, O 3.48", "guest's_Bader_charge_e": 0.81, "cell's_moment_μB": 0}}}}, "charges_with_no_value": {"0": "In r²SCAN an electron lies in the film, away from the guest, in most or all of the cells."}, "run_times": ["the guest's starting places, by geometry alone, 2 runs: 7 to 8 s each on 4 vCPUs (AMD EPYC 9755).", "relaxations with a learned potential, and not DFT, 8 runs (106 atoms): 3 to 11 s each on one shared H100.", "relaxations at each charge, in r²SCAN at the searches' cutoff, in our DFT code, 2 runs (106 atoms): 34 to 39 s each on one H100.", "single points in r²SCAN, then r²SCAN+rVV10, then PBEsol, with the search for lower states, in our DFT code, 4 runs (105 to 106 atoms): 123 to 165 s each on 8 vCPUs (AMD EPYC, AMD EPYC 9755).", "single points in HSE06, then DD-PBE0, with the search for lower states, in our DFT code, 2 runs (105 atoms): 32 to 37 s each on one H200.", "relaxations at each charge, in r²SCAN at the searches' cutoff, in our DFT code: 2 s on 4 vCPUs (AMD EPYC 9755).", "single points in HSE06, then DD-PBE0, with the search for lower states, in our DFT code, 2 runs (106 atoms): 32 to 44 s each on one H100.", "relaxations of the film with the guest taken out, in r²SCAN at the searches' cutoff, in our DFT code, 2 runs (105 atoms): 121 to 133 s each on 4 vCPUs (AMD EPYC 9755).", "single points in r²SCAN, with the search for lower states, in our DFT code, 2 runs (105 atoms): 51 to 81 s each on 8 vCPUs (AMD EPYC 9755).", "the free atom in r²SCAN, in our DFT code (1 atoms): 30 s on 8 vCPUs (AMD EPYC).", "the free atom in r²SCAN+rVV10, in our DFT code (1 atoms): 37 s on 8 vCPUs (AMD EPYC).", "the free atom in PBEsol, in our DFT code (1 atoms): 22 s on 8 vCPUs (AMD EPYC).", "the free atom in HSE06, in our DFT code (1 atoms): 32 s on 8 vCPUs (AMD EPYC).", "the free atom in DD-PBE0, in our DFT code (1 atoms): 57 s on 8 vCPUs (AMD EPYC).", "the guest's own crystal, relaxed in r²SCAN, in our DFT code (1 atoms): 26 s on 8 vCPUs (AMD EPYC).", "the guest's own crystal, relaxed in r²SCAN+rVV10, in our DFT code (1 atoms): 19 s on 8 vCPUs (AMD EPYC).", "the guest's own crystal, relaxed in PBEsol, in our DFT code (1 atoms): 12 s on 8 vCPUs (AMD EPYC)."]}